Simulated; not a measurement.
{"formula": "InBO3", "space_group": "Pnma", "property": "spin–orbit splittings at the band edges", "method": {"name": "r²SCAN with spin–orbit coupling", "program": "dft", "known_error": "In our tests on 11 semiconductors with no atom heavier than tellurium, r²SCAN's split-off energies were typically 5% under the measured ones (in Carrier and Wei, arXiv:cond-mat/0403409), while its gaps are usually too narrow, and its spin splittings have had only one test against measurement (Sakano et al., arXiv:1205.3005)."}, "notes": ["The bands, and so the gap, were made self-consistent with spin–orbit coupling, with no atom moved.", "The crystal has an inversion, which with time reversal keeps every level twofold, so no band's spins are split.", "Coordinates of k are in the reciprocal axes of the conventional cell.", "The remaining notes are on the crystal's structure and ground state.", "The gap in r²SCAN is typically 20 to 30% too narrow, by our tests."], "structure": {"cell": {"a": 6.068, "b": 7.857, "c": 4.53}, "sites": [["In", "4a", 0, 0, 0], ["B", "4c", 0.1304, 0.25, 0.4903], ["O", "4c", 0.04, 0.25, 0.2134], ["O", "8d", 0.1805, 0.0981, 0.6282]], "relaxed_in": "r²SCAN", "starting_structure": "a calculated one from the Alexandria database"}, "values": {"r²SCAN_gap_without_the_coupling_eV": 3.36, "r²SCAN_gap_with_the_coupling_eV": 3.36, "valence_top_at": "near k = (0.03, 0, 0.38)", "conduction_bottom_at": "Γ", "valence_spin_splitting_meV": 0, "valence_spin_splitting_coefficient_α_eV_Å": 0, "conduction_spin_splitting_meV": 0, "conduction_spin_splitting_coefficient_α_eV_Å": 0}, "measured": ["Measured on InBO3 (calcite type, R-3c): band gap 5.3 eV (powder).", "Measured on InBO3 (R-3c): band gap 5.4 eV (powder)."], "ground_state": {"method": "r²SCAN", "program": "dft", "energy_above_hull_meV_per_atom": 45, "magnetic_order": "none"}, "notes_on_the_results": {"notes": ["Without the coupling, neither edge is a threefold level that lies clear of the other bands, so no split-off energy is given.", "The remaining notes are on the crystal's structure and ground state.", "The crystal lies 45 meV per atom above another structure of this formula, a measured one (COD 2010257) in space group R-3c."]}, "run_times": {"this_property": ["r²SCAN+SOC single point with band energies (20 atoms, 54 k-points, with a search for the band edges over many further k-points): 12 s on 16 vCPUs (AMD EPYC)."]}}